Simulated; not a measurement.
{"formula": "La2BiCuS5", "space_group": "Pnma", "property": "band gap under pressure", "method": {"name": "r²SCAN, from cells of slightly less and more volume with the shape and atoms relaxed, at 0 K", "program": "dft", "known_error": "In our tests of r²SCAN on nine mostly stiff crystals without moments, the gap's dE/d ln V was on average 1.0 eV from the measured one and its dE/dP 7 meV per GPa, though a soft crystal's error per GPa can be many times that."}, "notes": ["The slopes leave out spin–orbit coupling, which can change them.", "The remaining notes are on the crystal's structure and ground state.", "r²SCAN puts Cu's and Ag's filled d levels too high, so such a compound's gap is typically 0.6 to 1.1 eV too narrow, and can close."], "values": {"gap_slope_with_pressure_meV_per_GPa": -21.8, "gap_slope_with_log_volume_eV": 1.59, "least_direct_gap_slope_with_log_volume_eV": 1.59, "hydrostatic_bulk_modulus_GPa": 73.0}, "structure": {"cell": {"a": 12.06, "b": 3.998, "c": 17.075}, "sites": [["La", "4c", 0.0352, 0.25, 0.1733], ["La", "4c", 0.3741, 0.25, 0.0971], ["Bi", "4c", 0.2996, 0.25, 0.8629], ["Cu", "4c", 0.4099, 0.25, 0.4972], ["S", "4c", 0.0102, 0.25, 0.7017], ["S", "4c", 0.0854, 0.25, 0.9262], ["S", "4c", 0.106, 0.25, 0.4687], ["S", "4c", 0.2624, 0.25, 0.2655], ["S", "4c", 0.3087, 0.25, 0.6095]], "relaxed_in": "r²SCAN", "starting_structure": "a calculated one from the Materials Project"}, "ground_state": {"method": "r²SCAN", "program": "dft", "energy_above_hull_meV_per_atom": 0, "band_gap_eV": 1.25, "band_gap_with_spin_orbit_eV": 1.16, "magnetic_order": "none"}, "notes_on_the_results": {"notes": ["With 2% less and more volume (steps of 0.02 in ln V), and the shape and atoms relaxed, the pressure changes by +1.54 and −1.38 GPa, which is a bulk modulus of 73.0 GPa. Each 1% of volume changes a by 0.48%, b by 0.21% and c by 0.31%.", "The r²SCAN gap changes by −33 meV when squeezed and by +31 meV when stretched, so dE/d ln V is 1.59 eV and dE/dP is −21.8 meV per GPa.", "The gap stays direct, so the least direct gap has nearly the same slope."]}, "run_times": {"this_property": ["r²SCAN relaxation in a fixed cell, 8 runs (36 atoms, 60 k-points): from 46 s (3 steps) to 1.9 min (6 steps) on 16 vCPUs (AMD EPYC), summing to 9.3 min.", "r²SCAN single point with band energies, 3 runs (36 atoms, 12 k-points, bands at 21 k-points): 23 to 29 s each on 16 vCPUs (AMD EPYC), summing to 80 s.", "Together these used 2.8 vCPU-hours."]}}